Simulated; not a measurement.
{"formula": "K2GdF5", "space_group": "Pnma", "property": "electronic permittivity and Born charges", "method": {"name": "HSE06 perturbation theory, with the ions held, on the structure from r²SCAN, in its magnetic order", "program": "dft", "known_error": "In our tests of HSE06 on 15 magnetic insulators, beside four in which it gave no value or didn't finish, the electronic permittivity was typically 6% from the measured one, and no crystal's mean error was much over 10%, except in two compounds of Eu, whose values were 20 and 51% too high."}, "notes": ["The indices and the reflectance, at normal incidence, hold well below the gap and above the vibrations, and the polarisability is by Clausius and Mossotti's relation. A single permittivity is a mean over directions, and the single index and the reflectance follow from the mean electronic permittivity. The principal indices are listed lowest first, and the birefringence is their spread.", "Tensors have x along a and y in the plane of a and b, and a Born tensor is that of the atom at its site's listed position, with a row for each direction of the field. An element's sites are numbered in the structure's order.", "The structure's stability wasn't tested in HSE06.", "The remaining notes are on the crystal's structure and ground state.", "The gap of a halide in r²SCAN is typically 25 to 35% too narrow, by our tests.", "r²SCAN can choose the wrong magnetic order, or give one to a crystal that really has none."], "caution": "The crystal's structure or ground state is in some doubt; see the notes after the results.", "structure": {"cell": {"a": 10.749, "b": 7.357, "c": 6.59}, "sites": [["K", "8d", 0.1711, 0.0035, 0.0341], ["Gd", "4c", 0.0034, 0.25, 0.5665], ["F", "4c", 0.0111, 0.25, 0.9037], ["F", "4c", 0.17, 0.25, 0.3652], ["F", "4c", 0.303, 0.25, 0.8344], ["F", "8d", 0.079, 0.5343, 0.6493]], "relaxed_in": "r²SCAN", "starting_structure": "a calculated one from the Materials Project"}, "values": {"electronic_permittivity": 2.08, "refractive_index": 1.44, "principal_refractive_indices": [1.438, 1.439, 1.453], "birefringence": 0.015, "reflectance_below_the_gap": 0.033, "electronic_polarisability_Å3_per_formula_unit": 8.25, "electronic_permittivity_tensor": [[2.07, 0, 0], [0, 2.11, 0], [0, 0, 2.07]], "born_charges_e": [{"site": "K", "mean": 1.18, "tensor": [[1.2, 0.01, -0.02], [0, 1.17, -0.06], [0.01, -0.09, 1.18]]}, {"site": "Gd", "mean": 3.52, "tensor": [[3.37, 0, -0.2], [0, 3.8, 0], [-0.21, 0, 3.4]]}, {"site": "F1", "mean": -1.16, "tensor": [[-0.95, 0, -0.07], [0, -0.96, 0], [-0.07, 0, -1.56]]}, {"site": "F2", "mean": -1.17, "tensor": [[-1.35, 0, 0.35], [0, -0.99, 0], [0.34, 0, -1.16]]}, {"site": "F3", "mean": -1.18, "tensor": [[-1.57, 0, -0.17], [0, -0.98, 0], [-0.2, 0, -0.98]]}, {"site": "F4", "mean": -1.19, "tensor": [[-0.95, -0.02, -0.18], [-0.02, -1.61, 0.2], [-0.19, 0.18, -1.02]]}]}, "ground_state": {"method": "r²SCAN", "program": "dft", "energy_above_hull_meV_per_atom": 0, "magnetic_order": "antiferromagnetic", "kind_of_order_is_decided_in_this_method": false}, "notes_on_the_results": {"notes": ["The remaining notes are on the crystal's structure and ground state.", "The magnetic order is undecided, since the lowest states are too close to rank with confidence."]}, "run_times": {"this_property": ["HSE06 single point (32 atoms, 8 k-points, spin-polarised): 2.0 min on 16 vCPUs (Intel Xeon).", "HSE06 DFPT permittivity and Born charges with their ground state (32 atoms, 8 k-points, further k-points of its own for the field's response, spin-polarised): 9.7 min on 32 vCPUs (Intel Xeon).", "Together these used 5.7 vCPU-hours."]}}